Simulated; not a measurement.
{"formula": "SrMn3O6", "space_group": "Cc", "property": "a calculation that gave no result", "of": {"calculation": "magnetocrystalline anisotropy", "settings": {"functional": "r2SCAN", "self-consistent": false}}, "method": {"name": "magnetocrystalline anisotropy, for the crystal as relaxed in r²SCAN+U (U = 1.7 eV on Mn)", "program": "dft"}, "notes": ["The remaining notes are on the crystal's structure and ground state.", "In our tests on oxides, the gap in r²SCAN with a U missed measured ones by 0.5 eV on average, and was about as often too wide as too narrow.", "r²SCAN+U can choose the wrong magnetic order, or give one to a crystal that really has none.", "With a U, an order of the d orbitals can distort a crystal far more than it really does."], "structure": {"cell": {"a": 7.335, "b": 13.495, "c": 4.934, "beta": 92.43}, "sites": [["Sr", "4a", 0, 0.2165, 0], ["Mn", "4a", 0.0076, 0.4098, 0.5474], ["Mn", "4a", 0.1869, 0.0574, 0.4195], ["Mn", "4a", 0.3255, 0.437, 0.9597], ["O", "4a", 0.0196, 0.1535, 0.5234], ["O", "4a", 0.0278, 0.0345, 0.1028], ["O", "4a", 0.189, 0.343, 0.7619], ["O", "4a", 0.1885, 0.4543, 0.3089], ["O", "4a", 0.3194, 0.1531, 0.2428], ["O", "4a", 0.3318, 0.0445, 0.7536]], "relaxed_in": "r²SCAN+U (U = 1.7 eV on Mn)", "starting_structure": "a calculated one from the Alexandria database"}, "ground_state": {"method": "r²SCAN+U", "program": "dft", "energy_above_hull_meV_per_atom": 77, "magnetic_order": "ferromagnetic", "kind_of_order_is_decided_in_this_method": false}, "notes_on_the_results": {"notes": ["The anisotropy is not settled, since the spins' response to spin–orbit coupling comes out unstable. An unstable response may be the method's fault, or the calculated collinear order may be no minimum.", "The remaining notes are on the crystal's structure and ground state.", "The crystal's relaxation began in space group Cmc2_1 with 20 atoms in the primitive cell, and didn't keep that symmetry.", "The gap depends on the magnetic order: on the k-points of the final runs in r²SCAN+U, an order with opposed spins at +4.4 meV per Mn has a gap about 0.4 eV wider than the given order's."]}, "run_times": {"this_calculation": ["r²SCAN single point with force-theorem magnetic anisotropy, stopped by an error, 3 runs (20 atoms, 45 k-points, spin-polarised): 65 s to 1.9 min each on 16 vCPUs (AMD EPYC), summing to 4.3 min."]}}